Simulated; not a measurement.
{"formula": "CuNbO3", "space_group": "C2/m", "property": "thermal expansion", "method": {"name": "harmonic phonons by finite displacements in r²SCAN", "program": "Our DFT code for the forces and phonopy 4.13 for the interpolation, with our own scripts for the force constants and sums", "known_error": "In our tests of r²SCAN, 11 of 136 crystals with a measured structure had an imaginary mode, and in 7 crystals whose lowest mode was at 20i to 73i cm⁻¹, VASP's lay within 9 cm⁻¹ of it."}, "notes": ["Wavevectors q are in the reciprocal axes of the conventional cell.", "The remaining notes are on the crystal's structure and ground state.", "r²SCAN binds monovalent Cu in oxides too weakly against divalent Cu and the metal, by about 0.1 eV for each Cu atom in our test against measurement. So it makes Cu₂O unstable against CuO and Cu, though the real one is stable.", "r²SCAN puts Cu's and Ag's filled d levels too high, so such a compound's gap is typically 0.8 to 1.5 eV too narrow, and can close."], "caution": "Some of these results are doubtful; see the notes after them.", "values": {"mean_linear_expansion_at_300_K_1e-6_per_K": null}, "structure": {"cell": {"a": 9.545, "b": 8.549, "c": 6.746, "beta": 90.47}, "sites": [["Cu", "4g", 0, 0.1536, 0], ["Cu", "4i", 0.2184, 0, 0.2057], ["Nb", "4h", 0, 0.2015, 0.5], ["Nb", "4i", 0.2519, 0, 0.7297], ["O", "4i", 0.1287, 0, 0.4435], ["O", "4i", 0.3161, 0, 0.9803], ["O", "8j", 0.0956, 0.1636, 0.761], ["O", "8j", 0.131, 0.3381, 0.3913]], "relaxed_in": "r²SCAN", "starting_structure": "a measured one from the Crystallography Open Database"}, "ground_state": {"method": "r²SCAN", "program": "our DFT code", "energy_above_hull_meV_per_atom": 32, "magnetic_order": "none"}, "notes_on_the_results": {"notes": ["No expansion was calculated, since the quasi-harmonic approximation needs every phonon to be real.", "There are imaginary modes at 1 of the 6 wavevectors that were calculated. The lowest calculated mode is 34i cm⁻¹ at the zone-boundary point q = (1, 0, 0). It has 81% of its kinetic energy on Nb and 15% on O. O moves furthest. So the crystal would distort at 0 K, unless zero-point motion prevents it. Heat can make such a structure stable, which harmonic phonons can't show."]}, "run_times": {"this_property": ["Our DFT code, r²SCAN single point, 149 runs: from 10 s (20 atoms, 128 k-points) to 68 s (40 atoms, 64 k-points) on 16 vCPUs (AMD EPYC), summing to 99 min.", "Our DFT code, r²SCAN DFPT permittivity and Born charges with their ground state (20 atoms, 96 k-points, further k-points of its own for the field's response): 58 s on 16 vCPUs (AMD EPYC).", "phonopy, phonon spectrum and thermal properties from given force constants (20 atoms): 7 s on 4 vCPUs (AMD EPYC).", "phonopy, phonon density of states from given force constants (20 atoms): 4 s on 4 vCPUs (AMD EPYC).", "Together these used 27 vCPU-hours."]}}